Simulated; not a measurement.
{"formula": "Y2Ni3RhP4", "space_group": "P-4m2", "property": "magnetic moments under pressure", "method": {"name": "r²SCAN, from cells of slightly less and more volume with the shape and atoms relaxed, at 0 K", "program": "dft", "known_error": "In our tests of r²SCAN on three strongly magnetic metals, the net moment's fall with pressure was within 12% of the measured one in two of them, but three times too small in YFe₂, and in 29 crystals whose d ln m/d ln V was 1 or more, another meta-GGA found no magnetic order in half, and typically differed by a factor of two in the rest."}, "caution": "The crystal's structure or ground state is in some doubt; see the notes after the results.", "structure": {"cell": {"a": 4.002, "c": 9.126}, "sites": [["Y", "2g", 0, 0.5, 0.2592], ["Ni", "1a", 0, 0, 0], ["Ni", "2g", 0, 0.5, 0.6144], ["Rh", "1b", 0.5, 0.5, 0], ["P", "1c", 0.5, 0.5, 0.5], ["P", "1d", 0, 0, 0.5], ["P", "2g", 0, 0.5, 0.8614]], "relaxed_in": "r²SCAN", "starting_structure": "a calculated one from the Alexandria database"}, "values": {"log_moment_slope_with_log_volume": null, "hydrostatic_bulk_modulus_GPa": 158}, "ground_state": {"method": "r²SCAN", "program": "dft", "energy_above_hull_meV_per_atom": 56, "magnetic_order": "ferromagnetic", "kind_of_order_is_decided_in_this_method": false}, "notes_on_the_results": {"notes": ["With 2% less and more volume (steps of 0.02 in ln V), and the shape and atoms relaxed, in the same magnetic order, the pressure changes by +3.29 and −3.01 GPa, which is a bulk modulus of 158 GPa. Each 1% of volume changes a by 0.37% and c by 0.27%.", "The moments are too weak for a slope, at 0.047 μB per atom. From the squeezed cell to the stretched one, the integral of the spin density's size is 0.045, 0.047 and 0.049 μB per atom.", "The remaining notes are on the crystal's structure and ground state.", "The magnetic order is undecided, since the lowest states are too close to rank with confidence. DFT often gives a metal weak moments that the real one lacks, so this one's may not be real."]}, "run_times": {"this_property": ["r²SCAN relaxation in a fixed cell, 7 runs (10 atoms, 576 k-points, spin-polarised): from 17 s (2 steps) to 53 s (4 steps) on 16 vCPUs, summing to 3.2 min."]}}